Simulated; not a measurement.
{"formula": "C10H13Cl3N4Ni", "space_group": "Cc", "property": "Bader charges", "method": {"name": "r²SCAN+rVV10, with Bader's analysis of the density", "program": "our DFT code", "known_error": "In our tests on over 100 crystals, our DFT code's and VASP's mean charges of an element differed by 0.01 e in the median, and by about 0.3 e at most, in perchlorates, where our DFT code's match a calculation with all the electrons."}, "notes": ["Sites are numbered by element in the order of the structure's list, and are given only where an element's atoms differ by 0.05 e or more.", "A Bader charge is not an oxidation state: in a salt it's usually smaller, and in an alloy it also counts how the atoms share the space.", "Our own script averages the atoms' charges, and gives any maximum of the density on a bond between two like atoms of a non-metal or metalloid to those atoms.", "The remaining notes are on the crystal's structure and ground state.", "Without a U, the gap in r²SCAN+rVV10 of a compound with moments on an open d shell can be several times too narrow.", "r²SCAN+rVV10 can choose the wrong magnetic order, or give one to a crystal that really has none."], "caution": "The crystal's structure or ground state is in some doubt; see the notes after the results.", "structure": {"cell": {"a": 12.698, "b": 8.04, "c": 13.63, "beta": 105.13}, "sites": [["Ni", "4a", -0.0009, 0.1767, -0.0067], ["C", "4a", 0.006, 0.4557, 0.1204], ["C", "4a", 0.026, 0.442, 0.7039], ["C", "4a", 0.0496, 0.2171, 0.2196], ["C", "4a", 0.0606, 0.4851, 0.3001], ["C", "4a", 0.0718, 0.3156, 0.3083], ["C", "4a", 0.2407, 0.2189, 0.5939], ["C", "4a", 0.2483, 0.3881, 0.5862], ["C", "4a", 0.2692, 0.1403, 0.6893], ["C", "4a", 0.2845, 0.4847, 0.6747], ["C", "4a", 0.3049, 0.2361, 0.774], ["N", "4a", 0.0182, 0.2884, 0.1264], ["N", "4a", 0.058, 0.0504, 0.2267], ["N", "4a", 0.2949, 0.351, 0.1737], ["N", "4a", 0.3112, 0.4035, 0.7653], ["H", "4a", 0.0145, 0.3092, 0.6936], ["H", "4a", 0.0421, 0.0198, 0.6629], ["H", "4a", 0.0778, 0.4378, 0.8675], ["H", "4a", 0.0931, 0.0027, 0.7945], ["H", "4a", 0.0957, 0.2537, 0.3813], ["H", "4a", 0.2143, 0.1436, 0.5262], ["H", "4a", 0.2297, 0.4511, 0.5135], ["H", "4a", 0.2645, 0.007, 0.6966], ["H", "4a", 0.2714, 0.2902, 0.1063], ["H", "4a", 0.3179, 0.2857, 0.2398], ["H", "4a", 0.3299, 0.1882, 0.8507], ["H", "4a", 0.3402, 0.469, 0.8309], ["H", "4a", 0.4785, -0.006, 0.5441], ["Cl", "4a", 0.1647, 0.1614, 0.9633], ["Cl", "4a", 0.3537, 0.1911, 0.3941], ["Cl", "4a", 0.4532, 0.4073, -0.0002]], "relaxed_in": "r²SCAN+rVV10", "starting_structure": "a measured one from the Crystallography Open Database"}, "values": {"mean_charges_e": {"Ni": 1.11, "C": 0.31, "N": -1.33, "H": 0.24, "Cl": -0.68}, "charges_of_unlike_sites_e": {"C1": 0.47, "C2": 0.0, "C3": 1.08, "C4": -0.03, "C5": -0.01, "C6": -0.01, "C7": 0.02, "C8": 0.04, "C9": 1.11, "C10": 0.43, "H1": 0.07, "H2": 0.47, "H3": 0.08, "H4": 0.46, "H5": 0.08, "H6": 0.12, "H7": 0.09, "H8": 0.08, "H9": 0.48, "H10": 0.48, "H11": 0.14, "H12": 0.48, "H13": 0.09}, "mean_basin_volumes_Å3": {"Ni": 12.3, "C": 10.0, "N": 14.7, "H": 5.1, "Cl": 32.6}}, "ground_state": {"method": "r²SCAN+rVV10", "program": "our DFT code", "energy_above_hull_meV_per_atom": 180, "magnetic_order": "ferromagnetic", "kind_of_order_is_decided_in_this_method": false}, "notes_on_the_results": {"notes": ["The remaining notes are on the crystal's structure and ground state.", "The magnetic order is undecided, since the lowest states are too close to rank with confidence. The spins lie 7.4 Å or more apart and hardly couple, so they would be paramagnetic at all but the lowest temperatures."]}, "run_times": {"this_property": ["Our DFT code, r²SCAN+rVV10 single point with Bader charges (62 atoms, 64 k-points, spin-polarised): 4.7 min on 16 vCPUs (Intel Xeon)."]}}